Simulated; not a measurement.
{"formula": "CsTl2V3F12", "space_group": "R-3m", "property": "refractive index and optical absorption", "method": {"name": "r²SCAN+U by independent particles, moved to HSE06's gap, without excitons, local fields, phonons or spin–orbit coupling", "program": "dft", "known_error": "We have no test on magnets, and in our tests on 54 other crystals with direct gaps over 1.2 eV, it missed the refractive index measured below the gap by 3% on average."}, "notes": ["The onsets share the error of HSE06's gap. In our tests on 44 magnetic insulators of 3d metals, HSE06 missed the measured gap, mostly an edge of absorption, by 0.7 eV on average, and was usually too wide.", "Coordinates of k are in the reciprocal axes of the conventional cell.", "The remaining notes are on the crystal's structure and ground state.", "In our tests on five chlorides and bromides, the gap in r²SCAN with a U was up to 1.5 eV too narrow. We have tested no fluoride, whose gap may be several eV too narrow.", "r²SCAN+U can choose the wrong magnetic order, or give one to a crystal that really has none."], "caution": "Some of these results are doubtful; see the notes after them.", "values": {"refractive_index_at_long_wavelengths": 1.6, "electronic_permittivity": 2.55, "refractive_index_at_589_nm": 1.62, "refractive_index_at_589_nm_by_polarisation": {"across c": 1.6, "along c": 1.65}, "birefringence_at_long_wavelengths": 0.045, "birefringence_at_589_nm": 0.044, "abbe_number": 41, "onset_of_direct_absorption_at_1_per_μm_eV": 3.49, "onset_above_band_gap_eV": 0.31, "onset_of_direct_absorption_at_10_per_μm_eV": 7.06, "direct_absorption_at_589_nm_per_μm": 0, "efficiency_of_an_ideal_solar_cell_0.5_μm_thick_by_direct_absorption_percent": 1.0}, "structure": {"cell": {"a": 7.517, "c": 18.834}, "sites": [["Cs", "3a", 0, 0, 0], ["Tl", "6c", 0, 0, 0.3641], ["V", "9d", 0.5, 0, 0.5], ["F", "18h", 0.1241, 0.8759, 0.1481], ["F", "18h", 0.1331, 0.8669, 0.7357]], "relaxed_in": "r²SCAN+U (U = 1 eV on V)", "starting_structure": "a calculated one from the Alexandria database"}, "ground_state": {"method": "r²SCAN+U", "program": "dft", "energy_above_hull_meV_per_atom": 23, "magnetic_order": "ferromagnetic", "kind_of_order_is_decided_in_this_method": false}, "notes_on_the_results": {"notes": ["Every transition is moved up by 1.81 eV, which makes the least direct gap 3.18 eV, as in HSE06. That is also its band gap.", "The transition across r²SCAN+U's least direct gap, at the zone-boundary point k = (0, 0, 1.5), is forbidden or nearly so: its Kane energy 2|p|²/m is under 0.01 eV. No transition at that point up to 3.0 eV higher has a mean Kane energy of 1 eV.", "Direct absorption that is under 1 per μm, but can still matter in a thick piece, begins at the least direct gap of 3.18 eV.", "Some polarisation reaches 1 per μm at 3.48 eV, but from 3.81 to 5.22 eV none does, and only at 5.34 eV do they all. By axis, it is first reached at 3.48 eV across c and 5.34 eV along c. In between, the strongest absorption falls back to 0.00 per μm, at 4.49 eV.", "Up to 10 eV, the mean ε₂, smoothed by 0.1 eV, has peaks of 0.22 at 3.6 eV, 0.24 at 6.0 eV and 3.3 at 8.1 eV.", "Sunlight (AM1.5G) offers 1.1 mA/cm² above the band gap of 3.18 eV, of which a film 500 nm thick on a mirror, with no reflection at its front, absorbs 0.4. With only the radiative loss of a perfect absorber with that gap, a film's efficiency would be 1.0%. That is as uncertain as the absorption near the edge.", "The shift exceeds the gap that it corrects, so the strength of the absorption near the edge is uncertain. Where that absorption is strong, the index is uncertain too, even at long wavelengths. In a magnet one shift for all transitions is crude, and those within an ion's own shell, which colour many such crystals, are missing. If p, d or f levels of Tl form a band edge, spin–orbit coupling mixes them, which can brighten a weak or forbidden transition, though not one that parity forbids, and can shrink the spread between polarisations.", "A weaker band lies below the main absorption, and the onset at 1 per μm may be either's.", "The remaining notes are on the crystal's structure and ground state.", "The magnetic order is undecided, since the lowest states are too close to rank with confidence."]}, "run_times": {"this_property": ["HSE06 single point with band energies (18 atoms, 3×3×3 k-mesh, bands at 4 k-points, spin-polarised): 1.7 min on 16 vCPUs (Intel Xeon).", "r²SCAN+U single point with independent-particle optics (18 atoms, 128 k-points, 159 bands, k·p interpolation between the k-points, spin-polarised): 46 s on 16 vCPUs (Intel Xeon).", "r²SCAN+U single point with independent-particle optics (18 atoms, 128 k-points, 1 k-point for the optics, 40 empty bands, spin-polarised): 21 s on 16 vCPUs (Intel Xeon).", "Together these used 45 vCPU-minutes."]}}